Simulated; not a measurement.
{"formula": "Sr2Si", "space_group": "P6_3/mmc", "property": "plasma frequency and Fermi velocity", "method": {"name": "r²SCAN", "program": "The DFT code and BoltzTraP2 26.3.1", "known_error": "In our tests on 28 metals, its plasma frequencies missed the measured ones by 13% in the median and were mostly too high, most of all in the magnets Fe and FeSn, at 1.7 and 2.6 times the measured."}, "notes": ["BoltzTraP2 interpolated the bands from 1482 irreducible k-points. The sums over the Fermi surface are at 300 K, without spin–orbit coupling. The plasma frequency is Drude's, unscreened. All electrons are taken to have one mean free path λ, which isn't calculated. Correlations that make electrons heavier are left out."], "caution": "Some of these results are doubtful; see the notes after them.", "values": {"plasma_frequency_eV": 0.79, "rms_fermi_velocity_1e5_m_per_s": 4.13, "resistivity_times_mean_free_path_1e-16_ohm_m2": 344, "lowest_plasma_frequency_eV": 0.74, "highest_plasma_frequency_eV": 0.9, "resistivity_times_mean_free_path_along_best_axis_1e-16_ohm_m2": 289, "resistivity_times_mean_free_path_along_worst_axis_1e-16_ohm_m2": 380}, "structure": {"cell": {"a": 5.394, "c": 7.541}, "sites": [["Sr", "2a", 0, 0, 0], ["Sr", "2c", "1/3", "2/3", 0.25], ["Si", "2d", "1/3", "2/3", 0.75]], "relaxed_in": "r²SCAN", "starting_structure": "a calculated one from the Materials Project"}, "ground_state": {"method": "r²SCAN", "program": "dft", "energy_above_hull_meV_per_atom": 81, "magnetic_order": "none"}, "notes_on_the_results": {"notes": ["The plasma frequency is 0.74 eV in the ab plane and 0.90 along c, with a root mean square of 0.79. On their own k-mesh, these sums have 0.045 states per eV and atom at the Fermi level.", "The resistivity times λ is 380 × 10⁻¹⁶ Ω m² in the ab plane and 289 along c, with a harmonic mean of 344.", "In this method it has few carriers, whose number rests on a slight overlap of the bands, so these figures are only rough.", "The remaining notes are on the crystal's structure and ground state.", "The crystal lies 81 meV per atom above another structure of this formula, a measured one (COD 1520913) in space group Pnma."]}, "run_times": {"this_property": ["r²SCAN single point with band energies, 2 runs (6 atoms, 384 k-points): 6 s (bands at 48 k-points) and 7 s (bands at 95 k-points) on 4 vCPUs (AMD EPYC).", "r²SCAN single point with band energies, 7 runs (6 atoms, 384 k-points): from 4 s (bands at 231 k-points) to 48 s (bands at 1,482 k-points) on 16 vCPUs (Intel Xeon), summing to 89 s.", "BoltzTraP2, band interpolation and Boltzmann transport, 5 runs (6 atoms, 2 bands): from 2 s (48 irreducible k-points) to 16 s (1,482 irreducible k-points) on 4 vCPUs (AMD EPYC), summing to 28 s.", "Together these used 26 vCPU-minutes."]}}